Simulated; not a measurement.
{"formula": "FrK2F3", "space_group": "P-3m1", "property": "spin–orbit splittings at the band edges", "method": {"name": "r²SCAN with spin–orbit coupling", "program": "dft", "known_error": "In our tests on 11 semiconductors with no atom heavier than tellurium, r²SCAN's split-off energies were typically 5% under the measured ones (in Carrier and Wei, arXiv:cond-mat/0403409), while its gaps are usually too narrow, and its spin splittings have had only one test against measurement (Sakano et al., arXiv:1205.3005)."}, "notes": ["The bands, and so the gap, were made self-consistent with spin–orbit coupling, with no atom moved.", "The crystal has an inversion, which with time reversal keeps every level twofold, so no band's spins are split.", "The remaining notes are on the crystal's structure and ground state.", "Nearly all the compounds of Fr from which the hull is built are copies of like elements' compounds, so a missing competing phase is likelier than usual.", "The gap of a halide in r²SCAN is typically 25 to 35% too narrow, by our tests.", "With spin–orbit coupling a gap in r²SCAN is usually too narrow, so it needn't be nearer the real one than the gap without."], "structure": {"cell": {"a": 3.969, "c": 9.686}, "sites": [["Fr", "1a", 0, 0, 0], ["K", "2d", "1/3", "2/3", 0.351], ["F", "1b", 0, 0, 0.5], ["F", "2d", "1/3", "2/3", 0.7983]], "relaxed_in": "r²SCAN", "starting_structure": "a guess, made by putting other elements into another crystal's structure, with its cell estimated from like compounds, by learned potentials and a fit to DFT's volumes"}, "values": {"r²SCAN_gap_without_the_coupling_eV": 6.02, "r²SCAN_gap_with_the_coupling_eV": 5.92, "valence_top_at": "M", "conduction_bottom_at": "Γ", "valence_spin_splitting_meV": 0, "valence_spin_splitting_coefficient_α_eV_Å": 0, "conduction_spin_splitting_meV": 0, "conduction_spin_splitting_coefficient_α_eV_Å": 0}, "ground_state": {"method": "r²SCAN", "program": "dft", "energy_above_hull_meV_per_atom": 30, "magnetic_order": "none"}, "notes_on_the_results": {"notes": ["Without the coupling, the valence edge at M has three levels within 151 meV. With it, the second pair of levels there lies 140 meV lower than the first, and the third 339 meV lower. The closest fit to one threefold level has a split-off energy of 247 meV. That doesn't count as a value, since without the coupling another level lies only 91 meV beyond them, and may be among those pairs.", "Without the coupling, the conduction edge isn't a threefold level that lies clear of the other bands, so it gets no split-off energy."]}, "run_times": {"this_property": ["r²SCAN+SOC single point with band energies (6 atoms, 72 k-points, with a search for the band edges over many further k-points): 21 s on 16 vCPUs (AMD EPYC)."]}}